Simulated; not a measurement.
{"formula": "SrCaLa2Co", "space_group": "P4/mmm", "property": "magnetic ground state among collinear orders", "method": {"name": "r²SCAN", "program": "dft", "known_error": "On metals of V to Ni other than oxides and halides in our tests, it told rightly whether a magnet has a net moment or is an antiferromagnet in 82 of 96, made strong magnets' net moments 14% too large on average, and gave moments to 13 of 22 that have no magnetic order. Its competing phases and elements may have used any of our builds. Put on one zero, their energies agreed within 0.13 meV per atom in nine of ten, but about one magnetic run in fifty ended in another state."}, "notes": ["r²SCAN puts the magnetic metals Cr, Fe and Co too low in energy beside many of their compounds, so one that has been made can seem unstable, most of all where that element is among its competing phases."], "values": {"magnetic_order": "none", "kind_of_order_is_decided_in_this_method": true, "net_moment_μB_per_formula_unit": 0.0}, "structure": {"cell": {"a": 5.383, "c": 6.254}, "sites": [["Sr", "1a", 0, 0, 0], ["Ca", "1c", 0.5, 0.5, 0], ["La", "2e", 0, 0.5, 0.5], ["Co", "1b", 0, 0, 0.5]], "relaxed_in": "r²SCAN", "starting_structure": "a calculated one from the Alexandria database"}, "ground_state": {"method": "r²SCAN", "program": "dft", "energy_above_hull_meV_per_atom": 124}, "notes_on_the_results": {"notes": ["No lower state came from starting with parallel or opposed spins."]}}